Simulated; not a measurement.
{"formula": "C16H16CdO10S", "space_group": "C2", "property": "Seebeck coefficient against doping and temperature", "of": {"carriers": "holes"}, "method": {"name": "Boltzmann equation at a constant relaxation time, on r²SCAN's bands with spin–orbit coupling and without rVV10", "program": "The DFT code and BoltzTraP2 26.3.1", "known_error": "In our only tests with gaps over 1 eV in r²SCAN, on three oxides and TiCoSb, whose gaps reach 2.2 eV, it fell short of all 14 measured coefficients, typically by a third. Our checks add no k-points between the lines that a note describes, so a value can occasionally be off by several times what they show, above all where many bands cross near an edge, as in a supercell."}, "notes": ["Each mass is that of one parabolic band with as many holes and the same conductivity or Seebeck coefficient.", "While one sign of carrier conducts, the coefficient depends on how the relaxation time changes with energy, and not on its length. The second set of values has scattering in proportion to the density of states, which in doped crystals missed measurements by more, nearly always falling short, and sometimes had the wrong sign.", "The highest power factor is sought among the dopings of 10¹⁷ to 10²¹ per cm³ that give the coefficient the carriers' own sign, and leave the Fermi level within 0.5 eV of the gap.", "Doping only moves the Fermi level in the static crystal's bands, which is crude at 10²¹ per cm³. Phonon drag and polarons are left out, and whether the crystal can be so doped or so heated isn't calculated.", "The remaining notes are on the crystal's structure and ground state.", "The gap in r²SCAN+rVV10 is typically 20 to 30% too narrow, by our tests."], "caution": "Some of these results are doubtful; see the notes after them.", "structure": {"cell": {"a": 11.916, "b": 5.271, "c": 14.355, "beta": 111.28}, "sites": [["Cd", "2a", 0, -0.0322, 0], ["H", "4c", 0.0182, 0.5575, 0.8891], ["H", "4c", 0.0594, 0.593, 0.3642], ["H", "4c", 0.0604, 0.2828, 0.7586], ["H", "4c", 0.1528, 0.6731, 0.9273], ["H", "4c", 0.1275, 0.9809, 0.3099], ["H", "4c", 0.1662, 0.922, 0.7832], ["H", "4c", 0.2121, 0.106, 0.8942], ["H", "4c", 0.25, 0.791, 0.5644], ["C", "4c", 0.0355, 0.5706, 0.6484], ["C", "4c", 0.0887, 0.7137, 0.5942], ["C", "4c", 0.1034, 0.3941, 0.7177], ["C", "4c", 0.1676, 0.3091, 0.1079], ["C", "4c", 0.2101, 0.6825, 0.6085], ["C", "4c", 0.2248, 0.3619, 0.7315], ["C", "4c", 0.2218, 1.0086, 0.322], ["C", "4c", 0.2437, 0.0139, 0.8398], ["O", "4c", 0.0655, 0.2975, 0.1151], ["O", "4c", 0.0666, 0.7128, 0.9105], ["O", "4c", 0.0809, 0.0595, 0.4639], ["O", "4c", 0.2003, 0.1497, 0.057], ["O", "4c", 0.2013, 0.6906, 0.2043], ["S", "2b", 0, 0.922, 0.5]], "relaxed_in": "r²SCAN+rVV10", "starting_structure": "a measured one from the Crystallography Open Database"}, "values": {"net_doping_per_cm3": [1e+18, 1e+19, 1e+20, 1e+21], "seebeck_coefficient_microvolt_per_K": {"300 K": [722, 524, 324, 110], "600 K": [733, 534, 334, 118], "900 K": [734, 536, 336, 120]}, "seebeck_coefficient_with_scattering_by_density_of_states_microvolt_per_K": {"300 K": [747, 548, 348, 128], "600 K": [743, 545, 344, 126], "900 K": [740, 542, 341, 124]}, "seebeck_coefficient_by_axis_microvolt_per_K": {"best conducting": {"300 K": [722, 524, 324, 109], "600 K": [732, 534, 334, 118], "900 K": [734, 535, 336, 120]}, "second": {"300 K": [727, 529, 331, 142], "600 K": [771, 572, 373, 167], "900 K": [769, 571, 371, 158]}, "third": {"300 K": [683, 484, 285, 93], "600 K": [739, 540, 342, 146], "900 K": [759, 561, 362, 159]}}, "conductivity_over_relaxation_time_1e18_per_ohm_m_s": {"300 K": [0.0023, 0.023, 0.23, 2.2], "600 K": [0.0018, 0.018, 0.18, 1.6], "900 K": [0.0014, 0.014, 0.14, 1.2]}, "conductivity_over_relaxation_time_by_axis_1e18_per_ohm_m_s": {"best conducting": {"300 K": [0.0069, 0.069, 0.69, 6.4], "600 K": [0.0054, 0.054, 0.54, 4.7], "900 K": [0.0042, 0.042, 0.42, 3.6]}, "second": {"300 K": [4.8e-05, 0.00048, 0.0047, 0.044], "600 K": [4.6e-05, 0.00046, 0.0046, 0.046], "900 K": [4.3e-05, 0.00043, 0.0043, 0.042]}, "third": {"300 K": [1.8e-05, 0.00018, 0.0017, 0.011], "600 K": [1.2e-05, 0.00012, 0.0012, 0.01], "900 K": [1e-05, 0.0001, 0.001, 0.0093]}}, "fermi_level_below_the_valence_band_top_eV": {"300 K": [-0.18, -0.12, -0.06, 0.02], "600 K": [-0.38, -0.26, -0.14, 0.0], "900 K": [-0.59, -0.41, -0.23, -0.03]}, "conductivity_mass_in_electron_masses": {"300 K": [12, 12, 12, 13], "600 K": [15, 15, 16, 18], "900 K": [20, 20, 20, 23]}, "seebeck_mass_in_electron_masses": {"300 K": [5.9, 5.9, 5.7, 4.0], "600 K": [3.2, 3.2, 3.1, 2.2], "900 K": [2.2, 2.1, 2.1, 1.5]}, "highest_power_factor_over_relaxation_time_1e10_W_per_m_K2_s": {"300 K": 3.6, "600 K": 3.1, "900 K": 2.4}, "doping_at_that_power_factor_per_cm3": {"300 K": 4e+20, "600 K": 4e+20, "900 K": 4e+20}, "seebeck_coefficient_at_that_power_factor_microvolt_per_K": {"300 K": 192, "600 K": 202, "900 K": 204}, "gap_of_these_bands_eV": 3.83}, "ground_state": {"method": "r²SCAN+rVV10", "program": "dft", "energy_above_hull_meV_per_atom": 216, "magnetic_order": "none"}, "notes_on_the_results": {"notes": ["The holes are so heavy that they may hop rather than move in bands, which the calculation assumes.", "The bands have a gap of 3.83 eV, against a gap of 3.83 eV without spin–orbit coupling.", "The sums count the calculated bands' states within 1.2 eV of the band edges, with BoltzTraP2's limit on the Fermi function's argument (fd._FD_XMAX) set to 60. For the second set, our script finds the mean squared velocity at each energy in bins of 0.005 meV, on up to eight randomly shifted k-meshes.", "BoltzTraP2 interpolated the bands from 271 k-points that symmetry leaves distinct, and misses further points near the edges by about 1 meV. The crystal's lattice planes lie up to 13.4 Å apart, so each k-point near a band edge was put on a line of 16 across the zone, at right angles to those planes. As a check, the sums were repeated with lines of half as many, and with a Fourier series that is smoother from one line to the next, each time with other random shifts. That changes the given tables of Seebeck coefficients and conductivities by 2% or less, with a coefficient's size taken as at least 86 μV/K and at most 500.", "The values without an axis are for grains of all orientations side by side. In so low a symmetry the axes are the conductivity's principal ones, which are found anew at each doping and temperature. It can conduct under 5% as well along the second and along the third as it does at best, so the coefficient there is of little use.", "The remaining notes are on the crystal's structure and ground state.", "Its volume ends 5% smaller than in the measured structure from which it began. The calculation leaves out thermal and zero-point expansion."]}, "run_times": {"this_property": ["r²SCAN single point, 2 runs (44 atoms): 10 s (30 k-points) and 33 s (120 k-points) on 16 vCPUs (AMD EPYC).", "r²SCAN single point with band energies, 3 runs (44 atoms, 30 k-points): from 17 s (bands at 28 k-points) to 31 s (bands at 65 k-points) on 16 vCPUs (AMD EPYC), summing to 71 s.", "r²SCAN+SOC single point with band energies, 2 runs (44 atoms, 30 k-points): 63 s (bands at 40 k-points) and 65 s (bands at 24 k-points) on 16 vCPUs (Intel Xeon).", "r²SCAN+SOC single point with band energies, 2 runs (44 atoms, 30 k-points): 2.1 min (bands at 119 k-points) and 5.2 min (bands at 118 k-points) on 16 vCPUs (Intel Xeon).", "BoltzTraP2, band interpolation and Boltzmann transport, 3 runs (44 atoms, 22 bands): from 18 s (139 irreducible k-points) to 28 s (271 irreducible k-points) on 4 vCPUs (AMD EPYC), summing to 72 s.", "Together these used 3.1 vCPU-hours."]}}